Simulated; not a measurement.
{"formula": "BaTi3(BO3)4", "space_group": "C2", "property": "a calculation that gave no result", "of": {"calculation": "the phonons' Boltzmann equation", "settings": {"functional": "r2SCAN+U", "temperature": 300, "grain": 100}}, "method": {"name": "the phonons' Boltzmann equation, for the crystal as relaxed in r²SCAN+U (U = 1.4 eV on Ti)", "program": "dft"}, "notes": ["The remaining notes are on the crystal's structure and ground state.", "r²SCAN+U can choose the wrong magnetic order, or give one to a crystal that really has none.", "A U can give moments to a compound with one d electron that really has none, as it does the metal SrVO₃, and VO₂, whose ions really pair.", "With a U, an order of the d orbitals can distort a crystal far more than it really does."], "caution": "Some of these results are doubtful; see the notes after them.", "structure": {"cell": {"a": 7.783, "b": 9.63, "c": 6.251, "beta": 112.01}, "sites": [["Ba", "2a", 0, 0, 0], ["Ti", "2a", 0, 0.4415, 0], ["Ti", "4c", 0.2253, 0.7708, 0.5589], ["B", "2b", 0, 0.0514, 0.5], ["B", "2b", 0, 0.4935, 0.5], ["B", "4c", 0.2194, 0.7168, 0.0628], ["O", "2b", 0, 0.6349, 0.5], ["O", "2b", 0, 0.9065, 0.5], ["O", "4c", 0.0603, 0.4209, 0.346], ["O", "4c", 0.104, 0.1196, 0.4014], ["O", "4c", 0.1806, 0.5758, 0.0287], ["O", "4c", 0.1835, 0.7886, 0.224], ["O", "4c", 0.1988, 0.2825, 0.0749]], "relaxed_in": "r²SCAN+U (U = 1.4 eV on Ti)", "starting_structure": "a calculated one from the Alexandria database"}, "ground_state": {"method": "r²SCAN+U", "program": "dft", "energy_above_hull_meV_per_atom": 38, "magnetic_order": "antiferromagnetic", "kind_of_order_is_decided_in_this_method": false}, "notes_on_the_results": {"notes": ["Those differ slightly, which adds to the error of any difference between the runs, and can by itself fail a check.", "It was stopped before it finished.", "The remaining notes are on the crystal's structure and ground state.", "The crystal's relaxation began in space group R32 with 20 atoms in the primitive cell, and didn't keep that symmetry.", "Against the structure on which the magnetic orders were first compared, the lowest one's relaxation strains the crystal by up to 1.3% and shifts atoms by up to 0.09 Å."]}, "run_times": {"this_calculation": ["Drawing of randomly displaced supercells: 6 s on 4 vCPUs (AMD EPYC).", "PBEsol+U single point, 2 runs (40 atoms, 24 k-points, spin-polarised): 1.7 to 1.9 min each on 4 vCPUs (Intel Xeon).", "PBEsol+U single point (40 atoms, 96 k-points, spin-polarised): 87 s on 16 vCPUs (Intel Xeon).", "PBEsol+U search for the lowest filling of the orbitals (40 atoms, 9 k-points, spin-polarised, light settings): 6.9 min on 4 vCPUs (Intel Xeon).", "r²SCAN+U single point, 39 runs (spin-polarised): from 83 s (120 atoms, 6 k-points) to 24 min (200 atoms, 6 k-points) on 16 vCPUs, summing to 5.6 h.", "r²SCAN+U single point (160 atoms, 6 k-points, spin-polarised): 4.3 min on 32 vCPUs (AMD EPYC).", "r²SCAN+U single point, 4 runs (spin-polarised): from 10 min (120 atoms, 2×2×2 k-mesh) to 48 min (200 atoms, 3 k-points) on 16 vCPUs, summing to 2.3 h.", "r²SCAN+U single point, 17 runs (spin-polarised): from 29 min (120 atoms, 12 k-points) to 3.7 h (200 atoms, 8 k-points) on 32 vCPUs, summing to 24 h.", "r²SCAN+U single point, with its SCF unconverged, 24 runs (spin-polarised): from 15 min (160 atoms, 4 k-points) to 3.0 h (200 atoms, 6 k-points) on 16 vCPUs, summing to 28 h.", "r²SCAN+U single point, with its SCF unconverged, 6 runs (200 atoms, spin-polarised): from 29 min (2×2×2 k-mesh) to 44 min (8 k-points) on 32 vCPUs, summing to 3.5 h.", "PBEsol+U relaxation (40 atoms, 24 k-points, spin-polarised, 10 steps): 58 s on 16 vCPUs (Intel Xeon).", "PBEsol+U single point with band energies, 3 runs (40 atoms, 96 k-points, spin-polarised): from 33 s (bands at 16 k-points) to 53 s (bands at 78 k-points) on 16 vCPUs (AMD EPYC), summing to 2.0 min.", "PBEsol+U DFPT permittivity and Born charges with their ground state (40 atoms, 45 k-points, 96-point k-mesh for the field's response in a reduced basis, spin-polarised): 16 min on 32 vCPUs (Intel Xeon).", "Together these used 1465 vCPU-hours."]}}